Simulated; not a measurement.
{"formula": "Y2SiO5", "space_group": "C2/c", "property": "the electronic and static permittivities, Born charges and optical vibrations at Γ", "method": {"name": "the dielectric response, starting from the crystal as relaxed in r²SCAN+D3", "program": "our DFT code", "run_in": "r²SCAN+D3", "as_run": ["Our DFT code calculated the response to a field and the vibrations at Γ by perturbation theory in r²SCAN+D3, for the relaxed crystal."], "by_quantity": ["birefringence: r²SCAN+D3, of the electrons alone, at long wavelengths; in size", "refractive index: r²SCAN+D3, of the electrons alone, at long wavelengths"], "in_general": "Perturbation theory gives the electronic permittivity and, except in most magnets, the Born charges. Where it can't take the ground state's functional, another stands in. Harmonic vibrations give the ions' part. Against measurements, r²SCAN's electronic permittivity was typically 5% off (HSE06's 2%), at worst 31% high or 66% low, and the top frequency 3%. Across 120 crystals, r²SCAN's static permittivity was typically 4% off below 20, and 21% above. Our DFT code gives the electrons' response and force constants. A repeat uses VASP. Our own scripts take slopes where runs give only forces or Berry phases, impose symmetry and sum rules, find the modes, and apply Gonze and Lee's formulas."}, "notes": ["Our DFT code calculated the response to a field and the vibrations at Γ by perturbation theory in r²SCAN+D3, for the relaxed crystal."], "values": {"electronic_permittivity": 3.32, "static_permittivity": 11.1, "refractive_index": 1.821, "birefringence": 0.029, "lowest_optical_vibration_at_Γ_in_cm⁻¹": 52, "highest_vibration_at_Γ_without_the_longitudinal_shift_in_cm⁻¹": 1003, "highest_vibration_at_Γ_with_the_longitudinal_shift_in_cm⁻¹": 1061}, "structure": {"cell": {"a": 14.4, "b": 6.701, "c": 10.378, "beta": 122.22}, "sites": [["Y", "8f", 0.0366, 0.2448, 0.4639], ["Y", "8f", 0.1408, 0.127, 0.8337], ["Si", "8f", 0.1812, 0.4092, 0.309], ["O", "8f", 0.0186, 0.0966, 0.8986], ["O", "8f", 0.0891, 0.5026, 0.1442], ["O", "8f", 0.1183, 0.211, 0.3185], ["O", "8f", 0.2038, 0.1453, 0.6742], ["O", "8f", 0.1998, 0.435, 0.941]], "relaxed_in": "r²SCAN+D3", "starting_structure": "a measured one from the Crystallography Open Database"}, "notes_on_the_results": {"notes": ["Electronic permittivity ε∞, with the ions held: 3.28 along b, and from 3.28 to 3.39 in the plane of a and c, with a mean of 3.32. Well below the gap and above the vibrations, the mean gives a refractive index of 1.821, and the birefringence is 0.029.", "Born charges in e, as means over directions, with their range over an element's sites: Y +3.70 to +3.74, Si +3.22, O −2.37 to −2.05.", "Static permittivity, with the ions free and the cell held: 11.0 along b, and from 10.2 to 12.0 in the plane of a and c, with a mean of 11.1. Of the 7.76 that the ions add to the mean, 0.67 comes from the vibration at 314 cm⁻¹ (kinetic energy 88% O and 11% Y) and 0.66 from that at 229 cm⁻¹ (59% O, 31% Y and 10% Si). The lowest vibration that adds 0.1 or more is at 52 cm⁻¹ (61% Y and 34% O), and adds 0.50. The polar vibrations' mean frequency, weighted by what each adds and taken over inverse squares, is 159 cm⁻¹.", "Optical vibrations at Γ, without the longitudinal shift, run from 52 to 1003 cm⁻¹, and number 93. The lowest one's kinetic energy is 61% Y and 34% O, and the highest one's 60% O and 40% Si. With the field that a long polar wave brings, the highest frequency in any direction is 1061 cm⁻¹."]}, "run_times": {"this_calculation": ["Our DFT code, r²SCAN+D3 DFPT Γ-point phonons, permittivity and Born charges with their ground state (32 atoms, 30 k-points): 14 min on 16 vCPUs (AMD EPYC)."]}}